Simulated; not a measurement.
{"formula": "Gd", "space_group": "P6_3/mmc", "property": "the elastic constants, and the bulk, shear and Young's moduli, in a hybrid", "method": {"name": "small strains in a hybrid, starting from the crystal as relaxed in HSEsol", "program": "dft", "run_in": "HSEsol", "in_general": "The crystal is strained slightly along each independent direction, in the hybrid that relaxed it and its own magnetic order. Each cell's atoms are relaxed on a coarse k-mesh, and r²SCAN's change of stress on a fine one corrects for that, except in a magnetic or correlated insulator, or where a strain nearly closes r²SCAN's gap. The moduli are Hill's means at 0 K. The DFT code relaxes the crystal and each strained cell's atoms, and gives the stresses. Our own scripts combine them and fit the constants."}, "caution": "Some of these results are doubtful; see the notes after them.", "values": {"bulk_modulus_in_GPa": 40, "shear_modulus_in_GPa": 28, "Young's_modulus_in_GPa": 69}, "structure": {"cell": {"a": 3.624, "c": 5.852}, "sites": [["Gd", "2c", "1/3", "2/3", 0.25]], "relaxed_in": "HSEsol", "starting_structure": "a measured one from the Crystallography Open Database"}, "notes_on_the_results": {"notes": ["The DFT code strained the relaxed crystal in HSEsol. Its largest moment is 7.54 μB. Its stresses are corrected for a coarse k-mesh by runs of r²SCAN. r²SCAN has next to no gap there, so that correction is rough.", "Elastic constants in GPa (atoms relaxed under strains of about 2%, x along a and y in the plane of a and b): C₁₁ = 80.9, C₁₂ = 25.4, C₁₃ = 16.2, C₃₃ = 80.1, C₄₄ = 26.6.", "A polycrystal, by Hill's mean: bulk modulus 39.7 GPa, shear modulus 28.3 GPa, Young's modulus 68.6 GPa, Poisson's ratio 0.21.", "With 1,176 k-points on the coarse mesh in place of 847, the bulk and shear moduli are 39.7 and 28.3 GPa, and single strains' stiffnesses move by up to 1%.", "Held at the hybrid's lattice and not its own, and with its atoms relaxed, r²SCAN gives a bulk modulus of 39.9 GPa and a shear modulus of 26.0 GPa."], "on_the_method": {"caveats": ["The DFT code strained the relaxed crystal in HSEsol. Its largest moment is 7.54 μB. Its stresses are corrected for a coarse k-mesh by runs of r²SCAN.", "r²SCAN has next to no gap there, so that correction is rough.", "With 1,176 k-points on the coarse mesh in place of 847, the bulk and shear moduli are 39.7 and 28.3 GPa, and single strains' stiffnesses move by up to 1%."]}}, "run_times": {"this_calculation": ["r²SCAN relaxation in a fixed cell for the elastic constants, 5 runs (2 atoms, 7,406 k-points, spin-polarised): from 29 s (1 step) to 5.3 min (3 steps) on 16 vCPUs, summing to 12 min.", "HSEsol relaxation in a fixed cell for the elastic constants, 5 runs (2 atoms, 847 k-points, spin-polarised): from 1.9 min (1 step) to 15 min (2 steps) on 16 vCPUs, summing to 25 min.", "r²SCAN single point for the elastic constants, 12 runs (2 atoms, spin-polarised): from 20 s (847 k-points) to 1.9 min (7,406 k-points) on 4 vCPUs (Intel Xeon), summing to 12 min.", "r²SCAN single point for the elastic constants, 2 runs (2 atoms, 7,406 k-points, spin-polarised): 56 s to 2.6 min each on 16 vCPUs.", "HSEsol single point for the elastic constants, 4 runs (2 atoms, 1,176 k-points, spin-polarised): 2.7 to 10 min each on 16 vCPUs (AMD EPYC), summing to 21 min.", "Together these used 17 vCPU-hours."]}}